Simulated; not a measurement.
{"formula": "Cu2MgO3", "space_group": "Pmmn", "property": "core-level shift in X-ray photoemission", "of": {"line": "O 1s", "reference": "IrO₂, in space group 136"}, "method": {"name": "r²SCAN without spin–orbit coupling, with a core electron taken out of one atom in a supercell of 96 atoms, and the valence electrons relaxed (ΔSCF). Our own script subtracts the reference crystal's result", "program": "VASP 6.6.1, with our DFT code and pydefect 0.10.1 for a charged supercell's images", "known_error": "Our only tests on magnets were ten lines of Fe, Co, Ni, NiO, Co₃Sn₂S₂, CuBi₂O₄ and VN (to which r²SCAN gives moments), of which divalent Cu's lay 1.5 eV below the measured one, and the others from 0.7 below to 0.4 above, while in ionic oxides without moments most lines were about 1 eV too high."}, "notes": ["The spins were started in the crystal's antiferromagnetic order. The reference, IrO₂, is calculated with no moments allowed, so any shift includes what the moments themselves do.", "The hole leaves the supercell charged. The screening part includes a correction of +0.30 eV for its periodic images, with the electrons' permittivity of 4.7 to 11.3 that our DFT code gives in PBEsol+U.", "Counted from the valence band's top, as the known error's measurements of such crystals are too, a shift tells as much of that top as of the atom's charge. Counted from the Fermi level, as most spectra are, the line would lie higher by up to that top's real distance from the conduction band. The top is r²SCAN's, whose error differs between kinds of state, so a small shift between two crystals with unlike tops may be the functional's.", "The sites of O are numbered as the structure lists them, and a value without a site is the mean over its atoms.", "A positive shift is a higher binding energy than the reference's. The initial-state part is from the level's depth in the ground state, and the screening part is positive where the hole is screened less well than in the reference. Satellites, vibrations and surfaces are left out.", "The level's depth is from the crystal's own cell, and the screening part from two runs of the supercell with the same settings, with the hole and without. There the hole's atom is a species of its own, and the others may have softer PAW files.", "The reference was calculated at its measured structure.", "The remaining notes are on the crystal's structure and ground state.", "r²SCAN can choose the wrong magnetic order, or give one to a crystal that really has none."], "caution": "The crystal's structure or ground state is in some doubt; see the notes after the results.", "values": {"binding_energy_from_the_valence_band_top_eV": 528.89, "binding_energy_shift_eV": -1.11, "initial_state_part_eV": -2.05, "screening_part_eV": 0.95, "binding_energy_from_the_valence_band_top_by_site_eV": {"O1": 528.84, "O2": 528.92}, "binding_energy_shift_by_site_eV": {"O1": -1.16, "O2": -1.08}, "initial_state_part_by_site_eV": {"O1": -2.21, "O2": -1.97}, "screening_part_by_site_eV": {"O1": 1.05, "O2": 0.9}, "counted_from": "the valence band's top", "reference_counted_from": "the Fermi level"}, "structure": {"origin_choice": 2, "cell": {"a": 4.001, "b": 9.383, "c": 3.184}, "sites": [["Cu", "4e", 0.25, 0.5868, 0.1646], ["Mg", "2a", 0.25, 0.25, 0.3815], ["O", "2b", 0.25, 0.75, 0.5233], ["O", "4e", 0.25, 0.097, 0.8897]], "relaxed_in": "r²SCAN", "starting_structure": "a measured one from the Crystallography Open Database"}, "ground_state": {"method": "r²SCAN", "program": "our DFT code", "energy_above_hull_meV_per_atom": 35, "magnetic_order": "antiferromagnetic"}, "notes_on_the_results": {"notes": ["The remaining notes are on the crystal's structure and ground state.", "Without a U, the gap in r²SCAN of a compound with moments on an open d shell can be several times too narrow."]}, "run_times": {"this_property": ["Our DFT code, PBEsol+U DFPT permittivity and Born charges with their ground state (24 atoms, 80 k-points, 640-point k-mesh for the field's response in a reduced basis, spin-polarised): 7.9 min on 32 vCPUs (AMD EPYC).", "pydefect, image-charge correction: 2 s on 4 vCPUs (AMD EPYC).", "Its runs, timed or not, include those on its reference."]}}